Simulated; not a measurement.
{"formula": "La2O3", "space_group": "P-3m1", "property": "point defect", "of": {"defect": "F on O's site", "site": ["O", "1a", 0, 0, 0]}, "method": {"name": "DD-RSH-CAM supercell at one k-point, with the atoms relaxed from where r²SCAN left them after a search in PBEsol, and corrected for its size, with r²SCAN's changes of energy in a larger supercell of 120 atoms", "program": "VASP 6.6.1, with our DFT code for the band gap and the permittivities, and pydefect 0.10.1 for the correction", "known_error": "Seventeen donors' levels were 0.19 eV from measured ones on average, but the six deeper than 0.1 eV were 0.4 off and the worst 1.7; those tests had no larger supercell and no relaxation in the hybrid."}, "notes": ["Only the nearest neighbours are listed, so longer bonds may be left out. An element's sites are numbered in the order in which the structure lists them.", "In our tests on nine oxides of Zn, Cd or main-group metals, DD-RSH-CAM's gap was always wider than the measured one, by 0.7 eV on average. So this gap may be too wide, and levels may lie nearer one edge or both than is given.", "The remaining notes are on the crystal's structure and ground state.", "The gap in r²SCAN is typically 20 to 30% too narrow, by our tests."], "caution": "Some of these results are doubtful; see the notes after them.", "values": {"host_band_gap_eV": 6.29, "stable_charges": [1, 0], "further_charges_may_be_stable": true, "transition_levels": [{"charges": "+1/0", "above_valence_band_eV": null, "below_conduction_band_eV": null}]}, "structure": {"cell": {"a": 3.935, "c": 6.126}, "sites": [["La", "2d", "1/3", "2/3", 0.2461], ["O", "1a", 0, 0, 0], ["O", "2d", "1/3", "2/3", 0.6461]], "relaxed_in": "r²SCAN", "starting_structure": "a calculated one from the Materials Project"}, "ground_state": {"method": "r²SCAN", "program": "our DFT code", "energy_above_hull_meV_per_atom": 0, "magnetic_order": "none"}, "notes_on_the_results": {"notes": ["Charges from +1 to −1 were calculated, in a supercell of 60 atoms whose images lie 10.0 Å apart. There, at one mean-value k-point, away from Γ, VASP relaxed 17 defect structures with PBEsol, and then, with r²SCAN, the best at each charge that the defect held. A relaxation stops, often at its first step in the second functional, once it is predicted to gain under 4 meV more in the first or 8 meV in the second, and that gain is counted. One that runs out of steps may have up to 50 meV left. The size correction (after Kumagai and Oba) uses a static permittivity of 26 to 27 by axis. Each of two sites of O had its own search through the charges. The numbers here are for the site O1, on which the defect costs least in PBEsol at a charge of +1.", "VASP then relaxed the perfect cell and three of the defect's structures in DD-RSH-CAM, on the same lattice. The perfect cell's atoms moved by up to 0.01 Å, which gained 0.04 eV, and the defect's structures were given the same moves beforehand. The valence-band top is the perfect cell's highest level, moved by r²SCAN's step from its k-point to the true top. The gap of 6.29 eV is DD-RSH-CAM's by our DFT code on r²SCAN's structure, less the 0.03 eV by which relaxing narrowed it at the cell's k-point. DD-RSH-CAM's share of exact exchange falls from 100% at short range to 22% at long range, which is the inverse of the crystal's electronic permittivity, and is half way between at 0.3 Å.", "A carrier that is widely spread in r²SCAN isn't shown to be localised in the hybrid. In so small a cell its exchange with itself and the size correction then make its level too deep, so that isn't settled.", "A charge of −1 isn't counted, since its last carriers may belong to the host, and stay near the defect only in so small a cell. But it may be a real state of the defect.", "With r²SCAN, VASP also relaxed the states that are stable or nearly so in a larger supercell, of 120 atoms whose images lie 13.6 Å apart, and corrected them likewise. That changed their energies by +0.04 eV at +1. DD-RSH-CAM wasn't run in that cell, and its energies at those charges are given the same changes.", "As the Fermi level rises through the gap, the defect's charge seems to go from +1 to 0, then −1. (+1/0) isn't settled, and came out 5.58 eV above the valence-band top and 0.71 eV below the conduction-band bottom. (0/−1) isn't settled, and came out 5.70 eV above the valence-band top and 0.59 eV below the conduction-band bottom.", "Counting from the valence-band top, the study from r²SCAN's energies, in HSE06's gap of 5.3 eV, has (+1/0) not settled.", "At a charge of +1, it has 6 La at 2.83 Å and 6 O at 3.07 Å, where O had 6 La at 2.73 Å and 6 O at 3.14 Å. At a charge of 0, with one unpaired electron and 64% of the atoms' spin on six La, it has 6 La at 2.80 to 2.87 Å and 6 O at 3.03 to 3.08 Å, where O had 6 La at 2.73 Å and 6 O at 3.14 Å. At a charge of −1, it has 6 La at 2.79 to 2.88 Å and 6 O at 3.00 to 3.08 Å, where O had 6 La at 2.73 Å and 6 O at 3.14 Å.", "The defect's own relaxation in DD-RSH-CAM gained 0.00 eV at +1, 0.02 eV at 0 and 0.02 eV at −1. At a charge of 0 the hybrid started from a structure that may spread the electron too far in so polar a crystal, so its level may be deeper.", "The following capture's numbers are only for information, and aren't settled, since its level isn't. At a charge of 0 the defect can capture a hole from the valence-band top, which frees 5.58 eV. The atoms then move, by 2.7 amu^½ Å in mass-weighted distance, and give 0.98 eV to phonons, so the emission peaks at 4.59 eV. Of that relaxation, 0.29 eV is the correction for the cell's size, mostly for the ions' polarisation beyond it. The motion and its forces are only those within the cell. By the forces that set off that motion, the phonons' mean energy is 54 meV, and so the Huang–Rhys factor is 18. That makes the band 0.54 eV wide at half its height in the cold, and 0.61 eV at 300 K. The two states' parabolas cross 5.4 eV up, which is the classical barrier to capture without light. Any error in DD-RSH-CAM's gap passes into these energies.", "Much of the conduction-band bottom lies on La, whose 4f levels r²SCAN misplaces, so the defect's levels are less sure than usual. At a charge of −1 the extra electrons spread widely from each of the search's usual starting structures that settled in PBEsol, whose conduction band lies too low. So four distorted starting structures were relaxed again at a k-point where that band lies 0.05 eV higher. None gave a settled structure with those electrons localised in the gap. A DX centre isn't ruled out.", "The levels on the other site are only for information, and are from r²SCAN's energies in the first supercell, counted from HSE06's valence-band top. On O2 it costs 0.21 eV more in mid-gap, and has (+1/−1) unsettled at 4.89 eV. So a lower state on another site may have been missed."]}, "run_times": {"this_property": ["Our DFT code, r²SCAN DFPT permittivity and Born charges with their ground state (5 atoms, 144 k-points, further k-points of its own for the field's response): 5 s on 16 vCPUs (Intel Xeon).", "Our DFT code, RPA@r²SCAN dielectric matrix at one q-point with its ground state (5 atoms, 9 k-points, 738 empty bands, 150 eV screening cutoff): 7 s on 4 vCPUs (AMD EPYC).", "Our DFT code, DD-RSH-CAM single point (5 atoms, 75 k-points): 6 s on 16 vCPUs (AMD EPYC).", "Our DFT code, DD-RSH-CAM's screened stand-in single point with band energies (5 atoms, 75 k-points, bands at 7 k-points): 91 s on 16 vCPUs (AMD EPYC).", "Our DFT code, r²SCAN single point (5 atoms, 144 k-points): 5 s on 4 vCPUs (AMD EPYC).", "Our DFT code, HSE06 single point with band energies (5 atoms, 75 k-points, bands at 7 k-points): 27 s on 16 vCPUs (AMD EPYC).", "Our DFT code, r²SCAN single point with band energies (5 atoms, 288 k-points, bands at 4 k-points): 5 s on 4 vCPUs (AMD EPYC).", "Our DFT code, r²SCAN DFPT Γ-point phonons, permittivity and Born charges with their ground state (5 atoms, 144 k-points, further k-points of its own for the field's response): 17 s on 4 vCPUs (AMD EPYC).", "pydefect, finite-size charge corrections, 31 runs: 2 to 3 s each on 4 vCPUs, summing to 67 s.", "Its runs, timed or not, include those on the perfect crystal, and the semilocal search for the defect's structures."]}}